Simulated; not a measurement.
{"formula": "Sc2Cr3Si4", "space_group": "P4_12_12", "property": "magnetic moments under pressure", "method": {"name": "r²SCAN, from cells of slightly less and more volume with the shape and atoms relaxed, at 0 K", "program": "dft", "known_error": "In our tests of r²SCAN on three strongly magnetic metals, the net moment's fall with pressure was within 12% of the measured one in two of them, but three times too small in YFe₂, and in 29 crystals whose d ln m/d ln V was 1 or more, another meta-GGA found no magnetic order in half, and typically differed by a factor of two in the rest."}, "notes": ["r²SCAN can give V, Cr or Mn moments that are too large, or that the real metal lacks, and may then make it far too soft. In one test, on ten metals in which a third or more of the atoms were of those elements and had at least 1 μB, three bulk moduli were 24 to 43% below the measured ones, and the rest within 18%.", "The remaining notes are on the crystal's structure and ground state.", "r²SCAN can give a metal moments that are too large, or that the real one lacks, and can choose the wrong order."], "values": {"log_moment_slope_with_log_volume": 3.71, "hydrostatic_bulk_modulus_GPa": 108}, "structure": {"cell": {"a": 6.527, "c": 12.246}, "sites": [["Sc", "8b", 0.0046, 0.3368, 0.2195], ["Cr", "4a", 0.1651, 0.1651, 0], ["Cr", "8b", 0.0006, 0.1746, 0.6189], ["Si", "8b", 0.0294, 0.2841, 0.8106], ["Si", "8b", 0.123, 0.7981, 0.9304]], "relaxed_in": "r²SCAN", "starting_structure": "a calculated one from the Open Quantum Materials Database"}, "ground_state": {"method": "r²SCAN", "program": "dft", "energy_above_hull_meV_per_atom": 0, "magnetic_order": "antiferromagnetic"}, "notes_on_the_results": {"notes": ["With 2% less and more volume (steps of 0.02 in ln V), and the shape and atoms relaxed, in the same magnetic order, the pressure changes by +2.31 and −2.00 GPa, which is a bulk modulus of 108 GPa. Each 1% of volume changes a by 0.34% and c by 0.31%.", "The integral of the spin density's size, which is 0.77 μB per atom, changes by −7.30% when squeezed and by +7.53% when stretched, so d ln m/d ln V is 3.71."]}, "run_times": {"this_property": ["r²SCAN relaxation in a fixed cell, 5 runs (36 atoms, 192 k-points, spin-polarised): from 3.0 min (2 steps) to 5.2 min (3 steps) on 16 vCPUs (AMD EPYC), summing to 22 min."]}}